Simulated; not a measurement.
{"formula": "Rb2CaPbF6", "space_group": "Fm-3m", "property": "refractive index and optical absorption", "method": {"name": "r²SCAN by independent particles, moved to HSE06's gap, without excitons, local fields, phonons or spin–orbit coupling", "program": "dft", "known_error": "In our tests on 54 crystals with direct gaps over 1.2 eV, it missed the refractive index measured below the gap by 3% on average, while Abbe numbers were about a quarter too high, and absorption near the edge was often only half the measured."}, "notes": ["The onsets share the error of HSE06's gap. In our tests on ten halides of Tl or Pb, HSE06 without spin–orbit coupling missed the measured gap by 0.3 eV on average, either way.", "In our tests on five halides of Tl or Pb, HSE06's gap with the coupling was 0.4 to 1.0 eV narrower than the measured one.", "The remaining notes are on the crystal's structure and ground state.", "Without spin–orbit coupling, the gap in r²SCAN of a halide of Tl or Pb is typically about 10% too narrow.", "With spin–orbit coupling a gap in r²SCAN is usually too narrow, so it needn't be nearer the real one than the gap without."], "caution": "Some of these results are doubtful; see the notes after them.", "structure": {"cell": {"a": 9.245}, "sites": [["Rb", "8c", 0.25, 0.25, 0.25], ["Ca", "4a", 0, 0, 0], ["Pb", "4b", 0.5, 0.5, 0.5], ["F", "24e", 0.2401, 0, 0]], "relaxed_in": "r²SCAN", "starting_structure": "a calculated one from the Alexandria database"}, "values": {"refractive_index_at_long_wavelengths": 1.53, "electronic_permittivity": 2.34, "refractive_index_at_589_nm": 1.55, "abbe_number": 48, "onset_of_direct_absorption_at_1_per_μm_eV": 6.32, "onset_above_band_gap_eV": 0.05, "onset_of_direct_absorption_at_10_per_μm_eV": 6.38, "direct_absorption_at_589_nm_per_μm": 0, "efficiency_of_an_ideal_solar_cell_0.5_μm_thick_by_direct_absorption_percent": 0.0}, "ground_state": {"method": "r²SCAN", "program": "dft", "energy_above_hull_meV_per_atom": 37, "magnetic_order": "none"}, "notes_on_the_results": {"notes": ["Every transition is moved up by 0.83 eV, which makes the least direct gap 6.32 eV, as in HSE06. The band gap in HSE06 is 6.26 eV, and without phonons nothing is absorbed between the two.", "The transition across r²SCAN's least direct gap, at L, is allowed: its Kane energy 2|p|²/m is 1.78 eV, as a mean over polarisations.", "Up to 13 eV, the mean ε₂, smoothed by 0.1 eV, has 5 peaks, of which the lowest in energy and the most prominent are 2.1 at 6.6 eV, 3.5 at 7.2 eV, 2.7 at 9.8 eV and 2.6 at 11.8 eV.", "Spin–orbit coupling, which is left out, narrows the least direct gap by 0.55 eV, and may move the onsets by as much."]}, "run_times": {"this_property": ["HSE06 single point with band energies (10 atoms, 3×3×3 k-mesh, bands at 4 k-points): 17 s on 16 vCPUs (Intel Xeon).", "r²SCAN single point with independent-particle optics (10 atoms, 5×5×5 k-mesh, 86 bands, k·p interpolation between the k-points): 39 s on 4 vCPUs (Intel Xeon).", "r²SCAN single point with independent-particle optics (10 atoms, 5×5×5 k-mesh, 1 k-point for the optics, 28 empty bands): 11 s on 4 vCPUs (Intel Xeon).", "Together these used 7.9 vCPU-minutes."]}}